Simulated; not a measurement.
{"formula": "LiBa2B5O10", "space_group": "P2_1/m", "property": "electronic permittivity and Born charges", "method": {"name": "HSE06 perturbation theory, with the ions held, on the structure from r²SCAN", "program": "dft", "known_error": "In our tests of HSE06 on 19 crystals without moments, the electronic permittivity was typically 2% from the measured one, and at worst 35% too low."}, "notes": ["The indices and the reflectance, at normal incidence, hold well below the gap and above the vibrations, and the polarisability is by Clausius and Mossotti's relation. A single permittivity is a mean over directions, and the single index and the reflectance follow from the mean electronic permittivity. The principal indices are listed lowest first, and the birefringence is their spread.", "Tensors have x along a and y in the plane of a and b, and a Born tensor is that of the atom at its site's listed position, with a row for each direction of the field. An element's sites are numbered in the structure's order.", "The structure's stability wasn't tested in HSE06.", "The remaining notes are on the crystal's structure and ground state.", "The gap in r²SCAN is typically 20 to 30% too narrow, by our tests."], "values": {"electronic_permittivity": 2.73, "refractive_index": 1.65, "principal_refractive_indices": [1.633, 1.657, 1.668], "birefringence": 0.035, "reflectance_below_the_gap": 0.061, "electronic_polarisability_Å3_per_formula_unit": 18.3, "electronic_permittivity_tensor": [[2.74, 0, 0.06], [0, 2.75, 0], [0.06, 0, 2.71]], "born_charges_e": [{"site": "Li", "mean": 1.06, "tensor": [[1.01, 0, -0.02], [0, 1.04, 0], [-0.04, 0, 1.12]]}, {"site": "Ba", "mean": 2.67, "tensor": [[2.76, -0.09, 0], [-0.06, 2.55, -0.01], [0.02, 0.06, 2.71]]}, {"site": "B1", "mean": 1.95, "tensor": [[0.77, 0, 0.81], [0, 2.56, 0], [0.77, 0, 2.52]]}, {"site": "B2", "mean": 2.07, "tensor": [[2.65, 0.33, 0.23], [0.06, 2.05, -0.99], [0.29, -0.9, 1.51]]}, {"site": "B3", "mean": 2.43, "tensor": [[2.47, 0.23, 0.12], [-0.22, 2.6, -0.25], [0.05, -0.1, 2.2]]}, {"site": "O1", "mean": -1.76, "tensor": [[-1.41, 0, -0.4], [0, -1.65, 0], [-0.4, 0, -2.22]]}, {"site": "O2", "mean": -1.71, "tensor": [[-1.26, 0, 0.13], [0, -2.48, 0], [0.17, 0, -1.39]]}, {"site": "O3", "mean": -1.82, "tensor": [[-1.82, 0.1, -0.14], [0.18, -1.92, 0.46], [-0.19, 0.36, -1.71]]}, {"site": "O4", "mean": -1.7, "tensor": [[-2.27, -0.64, 0.05], [-0.66, -1.58, 0.22], [0.01, 0.22, -1.25]]}, {"site": "O5", "mean": -1.77, "tensor": [[-2.28, -0.49, -0.31], [-0.42, -1.65, 0.03], [-0.25, 0.04, -1.38]]}, {"site": "O6", "mean": -1.65, "tensor": [[-1.06, 0.17, -0.2], [0.23, -1.79, 0.46], [-0.16, 0.41, -2.1]]}]}, "structure": {"cell": {"a": 4.416, "b": 14.581, "c": 6.719, "beta": 104.31}, "sites": [["Li", "2e", 0.0125, 0.25, 0.0229], ["Ba", "4f", 0.3338, 0.5885, 0.6966], ["B", "2e", 0.2334, 0.25, 0.4974], ["B", "4f", 0.0484, 0.5796, 0.1779], ["B", "4f", 0.44, 0.1637, 0.8239], ["O", "2e", 0.0529, 0.25, 0.3053], ["O", "2e", 0.3775, 0.25, 0.9167], ["O", "4f", 0.1715, 0.5131, 0.3096], ["O", "4f", 0.2201, 0.6454, 0.1052], ["O", "4f", 0.2779, 0.0868, 0.8973], ["O", "4f", 0.3319, 0.1678, 0.5974]], "relaxed_in": "r²SCAN", "starting_structure": "a calculated one from the Materials Project"}, "ground_state": {"method": "r²SCAN", "program": "dft", "energy_above_hull_meV_per_atom": 0, "magnetic_order": "none"}, "run_times": {"this_property": ["HSE06 single point (36 atoms, 8 k-points): 10 s on 16 vCPUs (AMD EPYC).", "HSE06 DFPT permittivity and Born charges with their ground state (36 atoms, 8 k-points, further k-points of its own for the field's response): 2.8 min on 16 vCPUs (Intel Xeon).", "Together these used 47 vCPU-minutes."]}}